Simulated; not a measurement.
{"formula": "MnCuSb2", "space_group": "Amm2", "property": "magnetic ground state among collinear orders", "method": {"name": "r²SCAN", "program": "dft", "known_error": "On metals of V to Ni other than oxides and halides in our tests, it told rightly whether a magnet has a net moment or is an antiferromagnet in 82 of 96, made strong magnets' net moments 14% too large on average, and gave moments to 13 of 22 that have no magnetic order. Its competing phases and elements may have used any of our builds. Put on one zero, their energies agreed within 0.13 meV per atom in nine of ten, but about one magnetic run in fifty ended in another state."}, "notes": ["The moments are spins alone, and a site's is that within a sphere whose radius is about 0.4 of its atom's shortest bond.", "A label such as Sb1 counts that element's sites, in the structure's order.", "The values with spin–orbit coupling rest on a further run, with no atom moved and the spins started along c. All the others leave it out.", "Moments that are too large can reverse the polarisation's sign, as they do in iron.", "In our tests r²SCAN made most magnetic metals' net moments too large, a few by over half. A weak moment can be several times too large, and even a large one may not be real."], "caution": "Some of these results are doubtful; see the notes after them.", "structure": {"cell": {"a": 4.019, "b": 3.832, "c": 10.111}, "sites": [["Mn", "2a", 0, 0, 0], ["Cu", "2b", 0.5, 0, 0.1702], ["Sb", "2a", 0, 0, 0.7183], ["Sb", "2b", 0.5, 0, 0.4397]], "relaxed_in": "r²SCAN", "starting_structure": "a calculated one from the Alexandria database"}, "values": {"magnetic_order": "ferromagnetic", "kind_of_order_is_decided_in_this_method": true, "net_moment_μB_per_formula_unit": 3.7, "magnetisation_T": 0.55, "site_moments_μB": {"Mn": 3.79, "Sb1": -0.07, "Sb2": -0.07}, "spin_polarisation_at_fermi_level_percent": -2, "with_spin_orbit": {"sizes_of_spin_moments_μB": {"Mn": 3.78}, "net_spin_moment_μB_per_formula_unit": 3.66}, "without_it_on_the_same_k_points": {"sizes_of_spin_moments_μB": {"Mn": 3.78}, "net_spin_moment_μB_per_formula_unit": 3.66}, "list_of_orders": [{"order": "parallel spins", "energy_meV_per_magnetic_atom": 0}, {"order": "spins opposed in all of the Mn–Mn pairs at 3.84 Å, all at 4.03 Å and half at 5.39 Å", "energy_meV_per_magnetic_atom": 47}, {"order": "spins opposed in none of the Mn–Mn pairs at 3.84 Å, none at 4.03 Å and half at 5.39 Å", "energy_meV_per_magnetic_atom": 55}, {"order": "spins opposed in none of the Mn–Mn pairs at 3.84 Å, none at 4.03 Å and all at 5.39 Å", "energy_meV_per_magnetic_atom": 74}]}, "ground_state": {"method": "r²SCAN", "program": "dft", "energy_above_hull_meV_per_atom": 150}, "notes_on_the_results": {"notes": ["By their coarse meshes of k-points, the list's energies can be several meV off.", "The polarisation is averaged over about 0.1 eV, and is negative since it favours the minority spin.", "Another structure of this formula, one built by analogy in space group P-3m1, lies 105 meV per atom below the crystal.", "This is the lowest state found from seven collinear starts. The list's distances and energies, per Mn, are from rougher runs with fewer k-points, on the structure relaxed from parallel spins. With the two compared states relaxed and with the full k-points, the best other state lies 29 meV per Mn higher. The list leaves out further states, from +152 up."]}}